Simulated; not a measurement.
{"film": "NiSi", "face": "NiSi(010)", "precursor": "Ni(CH2CHCH2)Cp", "co_reactants": ["SiH3Cl"], "abbreviations": {"CpH": "cyclopentadiene, C5H6", "Cp": "cyclopentadienyl, C5H5"}, "about": "A calculated cycle of thermal atomic layer deposition (ALD), in growth on one face of the film itself, so it says nothing of nucleation on another material. Its values are calculated, and use a measurement only where they say so. The precursor and the process may never have been tried, and volatility wasn't calculated. * marks an adsorbed species, (g) a gas and (s) a solid. Formulas show which atoms are joined, and no multiple bonds.", "caveat": "In rev-vdW-DF2's tests of this slab with Cl, CO and an adatom, a finer k-mesh than the energies' moved an energy of adsorption by up to 0.01 eV (0.9%), a wider cell (where the site was the same) by 0.05 eV (3.9%), and more held layers by 0.03 eV (2.3%), where the percentages are of those energies' mean size. Large adsorbates in the wide cell also shift the top atoms sideways, by up to 0.5 Å, which those tests don't cover. ", "series": ["Thermal ALD on NiSi(010) with SiH3Cl, in which the metal's precursor changes", "Thermal ALD on NiSi(010) from Ni(CH2CHCH2)Cp, in which the co-reactant changes", "Thermal ALD from Ni(CH2CHCH2)Cp and SiH3Cl, in which the film or its face changes"], "conditions": "Ni(CH2CHCH2)Cp at 10 Pa for 2 s, then SiH3Cl at 100 Pa for 10 s, each followed by 5 s in vacuum.", "method": {"slab": "The slab was cut from the crystal at rev-vdW-DF2's lattice (a = 5.156, b = 3.364, c = 5.600 Å), and is 6.7 Å thick, with its lowest 40% of atoms held and Ni and Si outermost. In rev-vdW-DF2 its surface energy is 16% above that of the lowest face that was tried, (111), at chemical potentials midway between those of the film's equilibria with its two neighbouring solids.", "dft": "Plane-wave PAW DFT in our DFT code. Each adsorbed fragment and each step was calculated alone on a slab about 11 to 14 Å wide. Learned potentials proposed poses and paths, and rev-vdW-DF2 gave the structures and the adsorbates' harmonic vibrations. r²SCAN+rVV10, optB88-vdW and RPBE are single points on those. optB88-vdW is close kin to rev-vdW-DF2, so their agreement shows little. RPBE has no dispersion, and can leave a molecule unbound on those structures, which acts as a false barrier to its landing, so its kinetics means little for bulky precursors.", "network": "The steps were listed by rule: the loss of each ligand, the scissions of small fragments, chosen transfers of H and of ligands, and the ways to volatile products. A step outside that list may be faster. A metal complex or silane that any of our cycles doses is taken only in the pose in which it lands, even where a step makes it on the face. Some have a form that is lower by 0.2 to about 2 eV, so such a step can be far too slow. A larger ligand breaks down only by the one or two routes that a rough search with the learned potential PET-MAD found easiest, and takes H in one order. That choice matters: for one Ru precursor, adding other cycles' carbon fragments cut the growth 7 to 600 times, and the precursor's own deposition thousands of times.", "rates": "Harmonic transition-state theory, on the adsorbates' own modes less a saddle's lowest, with those under 50 cm⁻¹ raised to that, and ideal gases with their full entropy. There's no tunnelling, and equivalent paths count once. Diffusion and a molecule's landing in its adsorbed state are assumed to have no barrier. An atom joins or leaves a solid, with no barrier, as a bare adatom. On a flat face a lone one usually lies well above the solid, so the last ligand may leave more easily at a real step or island. A metal atom can also do so with one of the face's O, as at a kink, and in a further run with one halogen. Either can give etching, which may or may not be real. Where DFT's layers of a compound film's own elements, or of Al or Zn, gather into islands, atoms also pass straight between those and the solids, which can speed etching as well as growth, though a step's values are a lone adatom's. Other atoms first have to leave theirs.", "simulation": "Our own mean-field rate equations, with 15 sites a nm² and nothing fitted to measurements, ran from the clean face for up to 100 cycles. Residues can go on building up for thousands, so even a growth that isn't marked as still changing may later fall, or stop. By-products never return, one with a metal, Si or B but no C or H leaves no faster than its vapour pressure in that functional allows (where it isn't also a reactant, and the calculated solids and 100 Pa of O2 can make it up; RPBE's is often many powers of ten above the others', and can give false etching), and the face keeps its structure. In a cycle, residues stay on top and block the face, and a solid that their chemical potentials favour is only noted. The precursor was also run by itself, on the steps that all its cycles on this face share, and once more with its metal's carbides, nitrides, oxides and phosphides free to grow and one atomic layer of the film within reach. Any carbon of its own can also become graphite, with no barrier, in a third such run, and in no other. In those three its own O, and its N except on a nitride, are crowded as its other fragments are. No other solid has a surface of its own, so the model can miss the growth of an oxide that ends a real window. The cycles ended sooner only where they repeated exactly, or were very slow to integrate. Any others are marked as still changing if their deposit varied by over 5% plus 0.005 atoms a nm² in the last 30, unless they swing. A swing's mean can depend on the time steps. The metal and each calculated compound of the film's two elements can grow, with no barrier to nucleation or to mixing, though a bare metal atom reaches a compound only through its pure solid, and one atomic layer of the earlier film can react in each cycle, or in the whole of a reactant's run by itself. Many windows rest on that depth. Si or B that nothing takes up stays adsorbed, so its dose limits itself by assumption. Bare foreign adatoms that are under 1e-20 a site name no solid, unless the face also holds islands of them, or bare carbon chains.", "crowding": "A fragment's binding weakens as in DFT's layers of it, or of one with the same two or more atoms other than H, and steeply beyond the densest, which a small cell can make too sharp for a large ligand. Any other, and NH3, is raised by the layer's spreading pressure times its van der Waals footprint, and if it's volatile by at most its binding. Any attraction in DFT's layers is left out, unless single atoms gather into islands. A gas with a calculated vapour pressure counts as volatile above 1e-4 Pa, a sharp switch that can itself start or stop the growth. Only this cycle's own layers lend their curves, so another cycle on this face may crowd the same fragment differently. A molecule that may lie on top of the layer takes almost no room, so one that evaporates slowly can pile up past a layer. A metal complex's saddle is raised as its reactants are, and any other by the mean of its two sides. There are no hydrogen bonds between unlike species, so NH3 and H2O are hindered too much. In 5678 of our rev-vdW-DF2 calculations of a fragment or a saddle in a layer of another, made after this rule was chosen, the mean rise was 0.52 eV, and 0.80 eV by this rule, whose mean error was 0.50 eV (77% of the rises' mean size). 40% of those layers were of O, CO, Cl or F, and 75% on pure metals. A full layer can jam, since a step's products need their whole size in it, which can give a false lack of growth. Growth can be very sensitive to those sizes: making one residue 7% smaller cut one cycle's a hundredfold, and giving fragments that differ only in H their own sizes, in place of one, moved some onsets by over 200 K, in several functionals alike. The model also assumes that H crowds only H, that bare metal atoms crowd only each other, that a co-reactant's own O, N, halogen, Si, B, Al or Zn species crowd only each other (but for O beside a halide or oxide precursor), and that all the rest crowd each other. In DFT's layers those groups do crowd each other. The assumption stands in for a real layer's defects and for reactions on top of it, so the groups' amounts can add up to more than a real face holds. One further run has a single group. Where a layer was calculated in two cells, and its lone fragment binds more strongly in the wider one than in the narrower, that gain is left out, as is any smaller repulsion."}, "checks_against_measurements": ["This model missed our pass mark against published processes (70% of each outcome right, and temperatures within 50 K, better than guessing their median and 75% in order). So did an earlier version, whose cases guided its changes. It ran at its own doses, on flat faces, and is fitted to no case, but wasn't built blind to any. Growth counted, self-limited or not, at any temperature that the paper tried, unless one foreign solid stayed favoured. The figures are rev-vdW-DF2's. Its new cases are too few for a pass. Of 6 processes that grew the metal, it grew it in 3, but all of those are just old cases with one more dose. In 6 that grew an oxide or a nitride, it grew no metal, but nothing else either. For 7 precursors, its temperatures of decomposition were a mean 219 K from the published ones (42% of the absolute temperature; +162 K with its sign), or 120 K (23%; +40 K) if their carbon can become graphite, against 85 K for guessing their median. Many of the published ones are only upper bounds, and one is disputed. On the old cases, which are no test of the changes, it grew the metal in 19 of the 24 that did (RPBE in 4, and rev-vdW-DF2 in 2 if every adsorbate crowds every other), and wrongly in 3 of the 11 that didn't. It was off by 78 K (16%; +58 K) in 18 lowest reported temperatures of growth, against 47 K for guessing, and by 267 K (50%; +255 K) in 8 of decomposition, or 126 K (24%; +37 K) with graphite, against 86 K. Temperatures outside 50 to 650 °C count as those ends, and without graphite 9 of the 15 precursors didn't decompose below 650 °C. Most of the processes that grew the metal burn the ligands of Ru, Rh or Ir, and none confirms the model's growth from a chloride, or of a silicide or an aluminide.", "The model also missed our pass mark on published processes for Co, Cu, Ni, Pt, W and four nitrides, with no silicide or aluminide among them. They were listed beforehand, but the model was then changed after runs on closely related cycles, and a few weren't calculated. In rev-vdW-DF2 it grew the metal in 13 of 15 that did (7 if every adsorbate crowds every other, and 4 in RPBE), though two of those were only a Cu precursor's own decomposition. The count stayed at 13 until more of nitrogen's steps were added, which made it 14, but that came after these results had been seen, so the gain is no test. It grew the metal in just 2 of 12 more that had been set aside as poorer tests. It grew a conducting nitride in 2 of 10 that did, and only from 450 °C. Of 28 that gave an oxide, another nitride or nothing, it wrongly grew the conductor in 11 (4 with that crowding), and nothing in 14. With O₂ or O₃ as the only co-reactant, all 12 processes of Co, Cu, Ni and W really gave oxides, but it gave the metal in 7. It was off by a mean 122 K (23% of the absolute temperature; +89 K with its sign) in 11 lowest reported temperatures of growth, most of all on the nitrides, against 79 K for guessing their median. In 11 temperatures of decomposition, many only bounds and none on Cu or Ni, it was off by 264 K (51%; +264 K), or 135 K (26%; +84 K) with graphite, against 66 K. Those figures count as 650 °C the 2 that didn't grow below that, and the 7 that didn't decompose (1 with graphite).", "Against the tabulated enthalpies of 26 whole reactions of 12 precursors (halides, carbonyls and RuO₄), for each molecule of precursor, the mean absolute error was 1.57 eV (47% of the mean size) in rev-vdW-DF2, 1.59 (47%) in r²SCAN+rVV10, 1.94 (57%) in optB88-vdW and 1.76 (52%) in RPBE. Every one was too far uphill in every method, so the methods' spread doesn't show this error. VASP repeated three of them in all but RPBE, and was a further 0.05 to 0.36 eV uphill (2% to 13% of the error). In rev-vdW-DF2, 93 differences between them of over 0.3 eV (5.1 on average) were 15% off, and 95% had the right sign. So rev-vdW-DF2 missed our pass mark (0.5 eV and 15%). For 3 that burn two precursors' ligands, the mean absolute error was 5.53 eV (8.9% of the mean size) in rev-vdW-DF2, 4.46 (7.1%) in r²SCAN+rVV10, 5.67 (9.1%) in optB88-vdW and 4.88 (7.8%) in RPBE. So rev-vdW-DF2 missed our pass mark (the same).", "Against 15 barriers of small molecules on Ru, Rh, Ir and NiAl, derived from measurements (three are those of functionals that match molecular beams, one of them RPBE), the mean absolute error was 0.41 eV (46% of the mean size) in rev-vdW-DF2, 0.50 (55%) in r²SCAN+rVV10, 0.35 (39%) in optB88-vdW and 0.16 (18%) in RPBE. On average rev-vdW-DF2 put the 7 from the gas 0.56 eV (77%) too low, the 5 splittings on the surface 0.29 eV (31%) too low and the 3 recombinations 0.28 eV (22%) too high. In rev-vdW-DF2, 29 differences between them of over 0.2 eV (0.87 on average) were 58% off, and 86% had the right sign. So rev-vdW-DF2 missed our pass mark (0.2 eV and 25%, with differences under 50% off and 85% right in sign). RPBE met it. Trends between faces are barely tested. No measured case had a halogen, a precursor or a large ligand, or was on Mo or a silicide.", "Against 9 binding energies of H, O and small molecules on Ru, Rh and Ir, derived from measurements, the mean absolute error was 0.33 eV (29% of the mean size) in rev-vdW-DF2, 0.49 (43%) in r²SCAN+rVV10, 0.33 (29%) in optB88-vdW and 0.29 (25%) in RPBE. In rev-vdW-DF2, all of them were too strong. RPBE's error is mostly that of NH₃ and two alkanes, which it binds too weakly or not at all. In rev-vdW-DF2, 7 differences between them of over 0.2 eV (0.61 on average) were 25% off, and 100% had the right sign. So rev-vdW-DF2 missed our pass mark (0.2 eV and 25%, with differences under 50% off and 85% right in sign). Trends between faces are barely tested. No measured case had a halogen, a precursor or a large ligand, or was on Mo or a compound."], "this_network": {"fragments": 92, "steps": {"with a saddle": 125, "with no saddle on their lowest proposed path": 1, "with an estimated top": 3, "dropped, since a fragment of theirs falls apart by itself": 1}, "layers": 15}, "how_steps_are_given": "Each functional's list is the reaction energy and the barrier (electronic, in eV), and log10 of the rate constant per second at 200, 300 and 400 °C. All are for the bare face, and count from reactants that lie apart, so crowding changes them. A rate is the constant times each reactant's coverage, and a landing's is for one site at its dose's pressure. The bonds and the prefactor are rev-vdW-DF2's, and the prefactor goes with the electronic barrier at 300 °C. The lists of fastest steps rank only scissions, chosen transfers and desorption, and not additions or most other reverse steps, which may be faster.", "cycle": {"simulation": "rev-vdW-DF2's at 75 °C", "outcome": "self-limited growth, off the film's composition, with solid SiC favoured; a dose converts or removes nearly all of the main solid within reach, so the amounts may depend on that assumed depth", "its last cycle's balance for each Ni atom, to two figures, without traces but with side reactions, which an endless supply of gas can make huge": "Ni(CH2CHCH2)Cp(g) + 2.9 SiH3Cl(g) → 0.49 NiSi2(s) + 0.51 NiSi(s) + 0.12 SiCl3CH2CHCH2(g) + CpH(g) + 0.88 CH3CHCH2(g) + 0.17 SiH2Cl2(g) + 1.1 SiCl2(g) + 3.2 H2(g)", "doubt": "For its gases to leave at 75 °C, the model's crowding has to weaken their binding: SiCl2's by at least 1.3 eV. On a real face they may stay, or react in another way.", "route": "One closed route along that cycle's net flows, for one unit of NiSi. Others run beside it, so its net reaction needn't be the balance.", "net": {"reaction": "Ni(CH2CHCH2)Cp(g) + 2 SiH3Cl(g) → NiSi(s) + CpH(g) + CH3CHCH2(g) + SiCl2(g) + 2 H2(g)", "electronic energy, and free energy at 200, 300 and 400 °C with each gas at 1 bar, in eV": {"rev-vdW-DF2": [-0.87, -2.13, -2.39, -2.65], "r²SCAN+rVV10": [-0.46, -1.71, -1.98, -2.24], "optB88-vdW": [-0.74, -1.99, -2.25, -2.52], "RPBE": [-0.75, -2.0, -2.26, -2.53]}, "agreement": "The functionals agree on the sign at 300 °C, where they differ by up to 0.41 eV, or 18% of its mean size.", "by_other_methods": {"about": "Enthalpy at 298 K, partly from measurement. The gases and the solid's free atoms are in each method, in Gaussians, with rev-vdW-DF2's vibrations. The atoms condense by their elements' measured enthalpies of sublimation (CRC Handbook, 2000), and a compound forms from its elements in rev-vdW-DF2. It has no spin–orbit coupling, whose lowering of a heavy atom would put deposition further downhill. No rate or simulation uses it. Against the tabulated enthalpies of 12 reductions of gaseous halides and oxides by H₂, the mean absolute error was 0.46 eV (20% of the mean size) in ωB97M-V, 0.55 (23%) in ωB97M(2) and 0.35 (15%) in CCSD(T). So ωB97M-V missed our pass mark (0.5 eV and 15%). On the 26 reactions by which the slabs' methods were checked, the mean absolute error was 0.72 eV (21% of the mean size) in ωB97M-V, 0.85 (25%) in ωB97M(2) and 0.32 (9.4%) in CCSD(T). On the 3 that burn ligands, the mean absolute error was 1.68 eV (2.7% of the mean size) in ωB97M-V, 1.68 (2.7%) in ωB97M(2) and 0.32 (2.1%) in CCSD(T) (on the 1 that gave a value). No scored case had Rh or Ir. The double hybrid ωB97M(2) can break down on Ni and Co complexes: it gives 4.0 eV for Ni(CO)4 → Ni + 4 CO, over twice CCSD(T)'s 1.9. No scored case had Co.", "enthalpy_at_25_°C_eV": {"CCSD(T)": -0.32, "ωB97M-V": -1.36, "ωB97M(2)": 0.69}}}, "doses": [{"dose": "Ni(CH2CHCH2)Cp", "sum": "NiSi2(s) + Ni(CH2CHCH2)Cp(g) + 2 H* → 2 NiSi(s) + CpH(g) + CH3CHCH2(g)", "steps": [{"step": "Ni(CH2CHCH2)Cp(g) → Ni(CH2CHCH2)(Cp)*", "rev-vdW-DF2": [-2.67, 0.0, 3.8, 3.8, 3.7], "r²SCAN+rVV10": [-3.09, 0.0, 3.8, 3.8, 3.7], "optB88-vdW": [-2.57, 0.0, 3.8, 3.8, 3.7], "RPBE": [-0.62, 0.0, 3.8, 2.9, 2.2]}, {"step": "Ni(CH2CHCH2)(Cp)* → Ni(CH2CHCH2)* + (Cp)*", "rev-vdW-DF2": [-1.76, 0.19, 10.8, 11.1, 11.4], "r²SCAN+rVV10": [-1.99, 0.25, 10.1, 10.6, 10.9], "optB88-vdW": [-1.74, 0.17, 11.0, 11.3, 11.5], "RPBE": [-1.98, 0.16, 11.1, 11.4, 11.6], "bonds_at_the_saddle": "Ni–C 2.44 Å", "log10_prefactor": 12.8}, {"step": "(Cp)* + H* → CpH*", "rev-vdW-DF2": [-0.05, 0.89, 4.3, 6.0, 7.1], "r²SCAN+rVV10": [0.06, 1.03, 2.9, 4.8, 6.1], "optB88-vdW": [-0.06, 0.88, 4.4, 6.0, 7.2], "RPBE": [-0.05, 0.88, 4.5, 6.1, 7.2], "bonds_at_the_saddle": "C–H 1.70 Å", "log10_prefactor": 13.8}, {"step": "CpH* → CpH(g)", "rev-vdW-DF2": [2.32, 2.32, -5.2, -1.1, 1.8], "r²SCAN+rVV10": [2.72, 2.72, -9.6, -4.6, -1.2], "optB88-vdW": [2.23, 2.23, -4.3, -0.3, 2.5], "RPBE": [1.05, 1.05, 8.3, 10.1, 11.4], "log10_prefactor": 19.3}, {"step": "Ni(CH2CHCH2)* → Ni* + CH2CHCH2*", "note": "Its top isn't a converged saddle, but is held where a learned potential's was.", "rev-vdW-DF2": [-0.03, 0.75, 5.2, 6.6, 7.6], "r²SCAN+rVV10": [-0.14, 0.86, 4.0, 5.6, 6.8], "optB88-vdW": [0.0, 0.67, 6.0, 7.3, 8.1], "RPBE": [0.07, 0.65, 6.2, 7.5, 8.3], "log10_prefactor": 13.2}, {"step": "CH2CHCH2* + H* → CH3CHCH2*", "rev-vdW-DF2": [-0.22, 1.01, 2.6, 4.4, 5.8], "r²SCAN+rVV10": [-0.04, 1.22, 0.3, 2.6, 4.2], "optB88-vdW": [-0.27, 1.06, 2.0, 4.0, 5.4], "RPBE": [-0.42, 0.96, 3.0, 4.8, 6.1], "bonds_at_the_saddle": "C–H 1.76 Å", "log10_prefactor": 13.3}, {"step": "CH3CHCH2* → CH3CHCH2(g)", "rev-vdW-DF2": [1.91, 1.91, -1.7, 1.7, 4.1], "r²SCAN+rVV10": [2.26, 2.26, -5.4, -1.3, 1.5], "optB88-vdW": [1.89, 1.89, -1.5, 1.9, 4.2], "RPBE": [1.06, 1.06, 7.4, 9.2, 10.5], "log10_prefactor": 18.5}, {"step": "Ni* → Ni(s)", "reaction_energy_eV": {"rev-vdW-DF2": 0.43, "r²SCAN+rVV10": 0.46, "optB88-vdW": 0.39, "RPBE": 0.47}}, {"step": "NiSi2(s) → NiSi(s) + Si*", "times": "2", "reaction_energy_eV": {"rev-vdW-DF2": -0.27, "r²SCAN+rVV10": -0.21, "optB88-vdW": -0.26, "RPBE": -0.25}}, {"step": "1/2 Ni(s) + Si* → 1/2 NiSi2(s)", "times": "2", "reaction_energy_eV": {"rev-vdW-DF2": -0.22, "r²SCAN+rVV10": -0.22, "optB88-vdW": -0.22, "RPBE": -0.21}}]}, {"dose": "SiH3Cl", "sum": "NiSi(s) + 2 SiH3Cl(g) → NiSi2(s) + SiCl2(g) + 2 H2(g) + 2 H*", "steps": [{"step": "SiH3Cl(g) → SiH3Cl*", "times": "2", "rev-vdW-DF2": [-0.96, 0.0, 5.0, 5.0, 4.9], "r²SCAN+rVV10": [-1.14, 0.0, 5.0, 5.0, 4.9], "optB88-vdW": [-0.85, 0.0, 5.0, 5.0, 4.9], "RPBE": [-0.22, 0.0, 3.4, 3.1, 3.0]}, {"step": "SiH3Cl* → SiH2Cl* + H*", "times": "2", "rev-vdW-DF2": [-0.53, 0.11, 12.3, 12.5, 12.6], "r²SCAN+rVV10": [-0.64, 0.16, 11.8, 12.1, 12.2], "optB88-vdW": [-0.57, 0.12, 12.2, 12.4, 12.6], "RPBE": [-0.55, 0.16, 11.8, 12.1, 12.2], "bonds_at_the_saddle": "Si–H 2.23 Å", "log10_prefactor": 13.5}, {"step": "SiH2Cl* → SiHCl* + H*", "times": "2", "rev-vdW-DF2": [-0.67, 0.26, 10.9, 11.3, 11.6], "r²SCAN+rVV10": [0.26, 10.9, 11.3, 11.6], "optB88-vdW": [-0.63, 0.29, 10.6, 11.1, 11.4], "RPBE": [-0.68, 0.31, 10.4, 10.9, 11.3], "bonds_at_the_saddle": "Si–H 2.59 Å", "log10_prefactor": 13.6}, {"step": "SiHCl* → SiCl* + H*", "times": "2", "rev-vdW-DF2": [-0.3, 0.27, 10.1, 10.6, 10.9], "r²SCAN+rVV10": [-0.26, 0.41, 8.6, 9.3, 9.9], "optB88-vdW": [-0.29, 0.28, 10.0, 10.5, 10.9], "RPBE": [-0.29, 0.3, 9.8, 10.3, 10.7], "bonds_at_the_saddle": "Si–H 2.17 Å", "log10_prefactor": 13.0}, {"step": "SiCl* → Cl* + Si*", "rev-vdW-DF2": [0.02, 0.48, 7.3, 8.2, 8.8], "r²SCAN+rVV10": [-0.08, 0.54, 6.7, 7.7, 8.4], "optB88-vdW": [0.05, 0.48, 7.3, 8.2, 8.8], "RPBE": [0.17, 0.63, 5.7, 6.9, 7.7], "bonds_at_the_saddle": "Si–Cl 2.17 Å", "log10_prefactor": 12.4}, {"step": "SiCl* + Cl* → SiCl2*", "rev-vdW-DF2": [0.34, 0.75, 4.2, 5.6, 6.6], "r²SCAN+rVV10": [0.32, 0.84, 3.2, 4.8, 5.9], "optB88-vdW": [0.3, 0.71, 4.6, 6.0, 6.9], "RPBE": [0.4, 0.84, 3.3, 4.9, 5.9], "bonds_at_the_saddle": "Si–Cl 2.30 Å", "log10_prefactor": 12.2}, {"step": "SiCl2* → SiCl2(g)", "rev-vdW-DF2": [2.65, 2.65, -10.0, -5.3, -2.0], "r²SCAN+rVV10": [3.19, 3.19, -15.8, -10.1, -6.1], "optB88-vdW": [2.61, 2.61, -9.6, -4.9, -1.7], "RPBE": [1.91, 1.91, -2.1, 1.2, 3.5], "log10_prefactor": 18.0}, {"step": "2 H* → H2*", "times": "2", "rev-vdW-DF2": [0.8, 1.15, 1.7, 3.8, 5.2], "r²SCAN+rVV10": [1.01, 1.35, -0.4, 2.0, 3.7], "optB88-vdW": [0.84, 1.24, 0.8, 3.0, 4.6], "RPBE": [0.77, 1.17, 1.5, 3.6, 5.1], "bonds_at_the_saddle": "H–H 1.38 Å", "log10_prefactor": 13.9}, {"step": "H2* → H2(g)", "times": "2", "rev-vdW-DF2": [0.1, 0.1, 13.0, 13.1, 13.1], "r²SCAN+rVV10": [0.2, 0.2, 13.0, 13.1, 13.1], "optB88-vdW": [0.05, 0.05, 13.0, 13.1, 13.1], "RPBE": [-0.11, 0.0, 13.0, 13.1, 13.1], "log10_prefactor": 13.9}, {"step": "NiSi(s) + Si* → NiSi2(s)", "reaction_energy_eV": {"rev-vdW-DF2": 0.27, "r²SCAN+rVV10": 0.21, "optB88-vdW": 0.26, "RPBE": 0.25}}]}]}, "competing_reactions": {"fastest_steps_of_each_reactant_and_ligand": {"Ni(CH2CHCH2)(Cp)*": [{"step": "Ni(CH2CHCH2)(Cp)* → Ni(Cp)* + CH2CHCH2*", "rev-vdW-DF2": [-1.55, 0.01, 12.4, 12.5, 12.5], "r²SCAN+rVV10": [-1.79, 0.03, 12.2, 12.3, 12.3], "optB88-vdW": [-1.48, 0.02, 12.4, 12.4, 12.4], "RPBE": [-1.71, 0.03, 12.3, 12.3, 12.4], "bonds_at_the_saddle": "Ni–C 2.14 Å", "log10_prefactor": 12.6}, {"step": "Ni(CH2CHCH2)(Cp)* → Ni(CH2CHCH2)* + (Cp)*", "values": "as above"}, {"step": "Ni(CH2CHCH2)(Cp)* → Ni(CH2CHCH)(Cp)* + H*", "rev-vdW-DF2": [-0.61, 5.1, 6.5, 7.5], "r²SCAN+rVV10": [-0.8, 0.96, 4.5, 6.1, 7.2], "optB88-vdW": [-0.57, 0.86, 5.6, 6.9, 7.9], "RPBE": [-0.58, 0.82, 6.0, 7.2, 8.2], "bonds_at_the_saddle": "C–H 1.49 Å", "log10_prefactor": 14.5}, {"step": "Ni(CH2CHCH2)(Cp)* → Ni(CH2CHCH2)Cp(g)", "rev-vdW-DF2": [2.67, 2.67, -9.0, -4.1, -0.7], "r²SCAN+rVV10": [3.09, 3.09, -13.6, -7.9, -3.9], "optB88-vdW": [2.57, 2.57, -7.9, -3.2, 0.1], "RPBE": [0.62, 0.62, 12.8, 13.1, 13.1], "log10_prefactor": 19.3}], "SiH3Cl*": [{"step": "SiH3Cl* → SiH2Cl* + H*", "values": "as above"}, {"step": "SiH3Cl* → SiH3* + Cl*", "rev-vdW-DF2": [-0.5, 0.23, 10.2, 10.6, 10.9], "r²SCAN+rVV10": [-0.6, 0.19, 10.6, 10.9, 11.1], "optB88-vdW": [-0.55, 0.27, 9.7, 10.2, 10.5], "RPBE": [-0.48, 0.36, 8.8, 9.4, 9.9], "bonds_at_the_saddle": "Si–Cl 2.54 Å", "log10_prefactor": 12.6}, {"step": "SiH3Cl* → SiH3Cl(g)", "rev-vdW-DF2": [0.96, 0.96, 6.7, 8.4, 9.6], "r²SCAN+rVV10": [1.14, 1.14, 4.7, 6.8, 8.2], "optB88-vdW": [0.85, 0.85, 7.9, 9.4, 10.4], "RPBE": [0.22, 0.22, 13.0, 13.1, 13.1], "log10_prefactor": 16.8}], "CH2CHCH2*": [{"step": "CH2CHCH2* → CH2CHCH* + H*", "rev-vdW-DF2": [0.11, 0.71, 6.5, 7.6, 8.4], "r²SCAN+rVV10": [0.05, 0.76, 5.9, 7.2, 8.0], "optB88-vdW": [0.09, 0.76, 5.9, 7.2, 8.1], "RPBE": [0.17, 0.8, 5.5, 6.8, 7.7], "bonds_at_the_saddle": "C–H 1.73 Å", "log10_prefactor": 13.8}], "(Cp)*": [{"step": "(Cp)* → CHCHCHCHCH*", "rev-vdW-DF2": [0.39, 1.22, 0.6, 2.7, 4.3], "r²SCAN+rVV10": [0.46, 1.29, -0.2, 2.1, 3.8], "optB88-vdW": [0.3, 1.26, 0.2, 2.4, 4.0], "RPBE": [0.48, 1.32, -0.5, 1.9, 3.6], "bonds_at_the_saddle": "C–C 2.10 Å", "log10_prefactor": 13.5}, {"step": "(Cp)* → cyclo[CCHCHCHCH]* + H*", "rev-vdW-DF2": [0.31, 1.56, -0.6, 2.1, 3.9], "r²SCAN+rVV10": [0.28, 1.74, -2.5, 0.5, 2.6], "optB88-vdW": [0.25, 1.51, 0.0, 2.5, 4.3], "RPBE": [0.3, 1.42, 0.9, 3.3, 5.0], "bonds_at_the_saddle": "C–H 1.56 Å", "log10_prefactor": 15.8}]}, "the_precursor_alone": {"about": "One dose and purge of the precursor on the clean face at 400 °C, in rev-vdW-DF2's simulation.", "gases_given_off_less_taken_up_per_nm2": {"C2H2(g)": 43, "Ni(CH2CHCH2)Cp(g)": -37, "CpH(g)": 36, "H2(g)": 16, "C2H4(g)": 4.4, "CH3CHCH2(g)": 0.54, "CH2CHCCH(g)": 0.27}, "left_on_each_nm2": {"Ni*": 7.0, "CHCHCHC*": 4.0, "C2*": 0.14}, "one_of_its_routes": "Ni(CH2CHCH2)Cp(g) → Ni* + CpH(g) + 3/2 C2H2(g) + 1/2 H2(g)", "steps": [{"step": "Ni(CH2CHCH2)Cp(g) → Ni(CH2CHCH2)(Cp)*", "values": "as above"}, {"step": "Ni(CH2CHCH2)(Cp)* → Ni(Cp)* + CH2CHCH2*", "values": "as above"}, {"step": "CH2CHCH2* → CH2CHCH* + H*", "values": "as above"}, {"step": "CH2CHCH* → CHCHCH* + H*", "rev-vdW-DF2": [0.12, 1.03, 4.0, 5.7, 6.9], "r²SCAN+rVV10": [0.06, 1.09, 3.4, 5.2, 6.5], "optB88-vdW": [0.13, 1.01, 4.2, 5.9, 7.1], "RPBE": [0.14, 0.97, 4.6, 6.2, 7.4], "bonds_at_the_saddle": "C–H 1.59 Å", "log10_prefactor": 14.8}, {"step": "CHCHCH* → C2H2* + CH*", "rev-vdW-DF2": [-0.1, 0.92, 3.7, 5.4, 6.5], "r²SCAN+rVV10": [-0.22, 0.98, 3.1, 4.9, 6.1], "optB88-vdW": [-0.13, 0.94, 3.5, 5.2, 6.4], "RPBE": [-0.09, 0.97, 3.2, 4.9, 6.1], "bonds_at_the_saddle": "C–C 2.10 Å", "log10_prefactor": 13.4}, {"step": "CH* → C* + H*", "times": "1/2", "rev-vdW-DF2": [0.46, 0.96, 3.9, 5.5, 6.7], "r²SCAN+rVV10": [0.38, 1.01, 3.4, 5.1, 6.3], "optB88-vdW": [0.47, 1.04, 3.1, 4.9, 6.1], "RPBE": [0.55, 1.08, 2.7, 4.5, 5.8], "bonds_at_the_saddle": "C–H 1.78 Å", "log10_prefactor": 14.0}, {"step": "Ni(Cp)* + H* → Ni* + CpH*", "note": "Its top is the highest of several saddles.", "rev-vdW-DF2": [-0.29, 0.87, 3.7, 5.3, 6.4], "r²SCAN+rVV10": [-0.28, 0.99, 2.4, 4.2, 5.5], "optB88-vdW": [-0.32, 0.94, 2.9, 4.6, 5.8], "RPBE": [-0.25, 0.86, 3.8, 5.4, 6.5], "bonds_at_the_saddle": "Ni–C 2.03 Å, C–H 1.43 Å", "log10_prefactor": 12.9}, {"step": "CpH* → CpH(g)", "values": "as above"}, {"step": "CH* + C* → CHC*", "times": "1/2", "rev-vdW-DF2": [0.16, 0.99, 2.4, 4.2, 5.5], "r²SCAN+rVV10": [0.34, 1.16, 0.6, 2.7, 4.3], "optB88-vdW": [0.18, 1.04, 1.9, 3.8, 5.2], "RPBE": [0.11, 0.99, 2.4, 4.2, 5.5], "bonds_at_the_saddle": "C–C 2.25 Å", "log10_prefactor": 12.9}, {"step": "CHC* + H* → C2H2*", "times": "1/2", "rev-vdW-DF2": [-0.63, 0.82, 4.8, 6.3, 7.3], "r²SCAN+rVV10": [-0.63, 0.92, 3.8, 5.5, 6.6], "optB88-vdW": [-0.65, 0.9, 4.1, 5.7, 6.8], "RPBE": [-0.74, 0.81, 5.0, 6.5, 7.5], "bonds_at_the_saddle": "C–H 1.59 Å", "log10_prefactor": 13.6}, {"step": "C2H2* → C2H2(g)", "times": "3/2", "rev-vdW-DF2": [2.76, 2.76, -11.5, -6.5, -3.0], "r²SCAN+rVV10": [3.11, 3.11, -15.3, -9.6, -5.7], "optB88-vdW": [2.69, 2.69, -10.7, -5.9, -2.5], "RPBE": [2.14, 2.14, -4.9, -1.1, 1.6], "log10_prefactor": 17.8}, {"step": "2 H* → H2*", "times": "1/2", "values": "as above"}, {"step": "H2* → H2(g)", "times": "1/2", "values": "as above"}]}, "by_thermodynamics": {"about": "Each reactant's most favourable overall reaction by itself or with the film, whatever its rate, among the calculated solids and this network's gases, by rev-vdW-DF2's free energy at 300 °C.", "Ni(CH2CHCH2)Cp": {"reaction": "17 NiSi(s) + Ni(CH2CHCH2)Cp(g) → 9 Ni2Si(s) + 8 SiC(s) + 5 H2(g)", "electronic energy, and free energy at 200, 300 and 400 °C with each gas at 1 bar, in eV": {"rev-vdW-DF2": [-3.74, -6.49, -6.87, -7.23], "r²SCAN+rVV10": [-4.73, -7.48, -7.86, -8.22], "optB88-vdW": [-4.34, -7.09, -7.47, -7.83], "RPBE": [-1.29, -4.03, -4.41, -4.77]}, "agreement": "The functionals agree on the sign at 300 °C, where they differ by up to 3.45 eV, or 52% of its mean size."}, "SiH3Cl": {"reaction": "3/4 NiSi(s) + SiH3Cl(g) → 3/4 NiSi2(s) + 1/4 SiCl4(g) + 3/2 H2(g)", "electronic energy, and free energy at 200, 300 and 400 °C with each gas at 1 bar, in eV": {"rev-vdW-DF2": [-0.2, -0.54, -0.6, -0.66], "r²SCAN+rVV10": [-0.25, -0.59, -0.65, -0.71], "optB88-vdW": [-0.09, -0.43, -0.49, -0.55], "RPBE": [-0.02, -0.36, -0.42, -0.48]}, "agreement": "The functionals agree on the sign at 300 °C, where they differ by up to 0.23 eV, or 43% of its mean size."}}, "decomposition_in_the_gas": {"method": "Single points in Gaussian bases in our DFT code, on PBE0-D3(BJ) structures, for the single steps that a search with the learned potential OrbMol-v2 found likeliest. Saddles have transition-state theory's rates, and bonds that break without one a ceiling, from rejoining at every collision. The rates are for 10 Pa of the vapour in 100 Pa of N2, and are forward ones alone, so less is lost where the products rejoin. Surfaces, chains and routes of several steps aren't counted, and can be far faster. Against 5 measured rates of silanes' and aluminium alkyls' eliminations at high pressure, the rates were off by a mean factor of 18.1 in ωB97M-V, 19.8 in PBE0-D3(BJ) and 86.0 in r²SCAN-D4. As free-energy barriers, in ωB97M-V, 8 differences between them of over 0.2 eV (0.68 on average) were 29% off, and 100% had the right sign. So ωB97M-V missed our pass mark (tenfold, with differences under 50% off and 85% right in sign). No transition metal's rate was checked, nor the slowing at low pressure. These rates aren't in the simulation.", "Ni(CH2CHCH2)Cp": {"fastest_at_400_°C": "Ni(CH2CHCH2)Cp → NiHCp + CH2CCH2", "doubts": ["Some of these results are doubtful; see the notes after them."], "log10 of a ceiling on the calculated channels' forward rate per second at 200, 300 and 400 °C": {"ωB97M-V": [-7.3, -2.6, 0.7], "PBE0-D3(BJ)": [-8.6, -3.6, -0.2], "r²SCAN-D4": [-12.4, -6.8, -2.9], "ωB97M(2)": [-23.1, -15.6, -10.4], "CCSD(T)": [-15.0, -8.9, -4.7]}, "notes_on_the_results": {"doubts": ["The fastest channel, Ni(CH2CHCH2)Cp → NiHCp + CH2CCH2, needs a change of spin, so its real rate may be lower by many powers of ten.", "ωB97M-V's energy of Ni(CH2CHCH2)Cp → NiHCp + CH2CCH2 is 70 kJ/mol below CCSD(T)'s 337 (both electronic), so the main value is unsure.", "The energy of Ni(CH2CHCH2)Cp → NiHCp + CH2CCH2 by ωB97M(2) lies 97 kJ/mol outside the other functionals' 267 to 313 (all electronic). Either side may be wrong."]}}, "SiH3Cl": {"fastest_at_400_°C": "SiH3Cl → SiHCl + H2", "log10 of the calculated channels' forward rate per second at 200, 300 and 400 °C": {"ωB97M-V": [-16.1, -11.2, -7.7], "PBE0-D3(BJ)": [-14.9, -10.2, -6.9], "r²SCAN-D4": [-14.4, -9.8, -6.6], "ωB97M(2)": [-17.2, -12.1, -8.5], "CCSD(T)": [-16.5, -11.5, -8.0]}}}}, "simulated_growth": {"about": "Simulated every 25 °C. Growth is the metal's atoms a nm² in the last cycle, and counts from 0.15. It's unlimited, as in chemical vapour deposition, if it's over 30 or if a dose of the precursor by itself still deposits over a quarter as much after 200 to 1,900 s of it, on the shared steps, which lack any traps or routes that this cycle's add. That deposit may then still be changing, by tenfold or more. What one reactant deposits otherwise is named at about that share, and etching is a net loss of the metal. Such rates assume an endless supply of gas. Self-limited growth needn't be saturated, since the cycle may clear the residues that stop a reactant by itself. A window is where growth is self-limited, the metal's share of the deposit is within 9 at.% of the film's, the precursor doesn't go on depositing with its residues, and no foreign solid is named. One is named only if it's favoured at the end of every dose (in unlimited growth, of the precursor's), among the elements and the incomplete set of compounds, nearly all binary, that were calculated. The face also has to hold over one atom a nm² of each of its foreign elements, even if only in whole ligands, so a solid may be favoured within a window too. Of several, the one that gains most for each of its atoms is named, though another may be more stable. Where the cycles swing, and no solid passes that test in all of them, one that passes it in over half of them is named. Wherever growth passed those tests as self-limited, up to five cycles were also run with the precursor's dose 100 times as long, and likewise with that of any co-reactant with Al or Zn. The precursor's part of a deposit is its metal, and that co-reactant's is all the rest. Unless that part was then under 4.5 atoms a nm², or under 7.5 times the usual growth, whole runs followed with the dose 10 and 100 times as long, and one that swings gives its mean. A rise from one length to the next is steep if each usual dose's length adds over 0.15 atoms a nm², and over a quarter of the usual growth. Growth doesn't count as self-limited where that part passes 45 atoms a nm² (80 for the precursor on a metal, with a co-reactant of Si or B, or with one of Al or Zn where the precursor alone deposits under 0.15) with or after a steep rise, even if it then levels off. Where the hundredfold dose gave under 45, but over 13.5 and over 22.5 times the usual growth, a dose 1,000 times as long was run too, which counts only if its own rise is steep. All those runs start from the clean face, which a longer dose can poison sooner, so a rise can be missed. The amounts are given up to 400 °C, and not for the further runs. All four functionals put every checked deposition from a halide, a carbonyl or RuO4 too far uphill, by about half of its enthalpy's mean size, so a lack of growth, or etching, may be false even where they agree.", "doubt": "At 75 °C in r²SCAN+rVV10 the deposit's ratio of Si to Ni is over an eighth off 1, so some or all of it is another silicide or the metal, though it counts as NiSi. Any metal from the precursor by itself grows at this compound face's rates, though it would soon cover the face, so such growth may be false. As the precursor lands, a ligand already lets go of much of its hold on the metal, so its binding includes that, and its first barriers aren't those of the whole molecule. Whether a search finds such a form is partly chance, and can make similar precursors' binding differ by over 2 eV. The precursor's carbon has no sink in the model's main runs, so any that stays shuts the face, and limits the growth by assumption. A lack of deposition by the precursor alone, or a window's upper end, is therefore no sign that it's stable. In the other limit, if its carbon can also become graphite with no barrier, which may be too easy, the precursor alone first goes on depositing at 175 °C in rev-vdW-DF2. Only bare C atoms and chains become graphite, so any other fragments can jam the face, and delay that by over 100 K. Growth counts as self-limited at 475 °C in RPBE, though it's unlimited at a lower temperature. Only thresholds tell the two apart, so it may still rise in step with the dose. At 50 °C in optB88-vdW the cycles don't settle, but swing, and their mean is given. Such swings need the model's uniform layer, and may not be real. In rev-vdW-DF2 at 75 °C a dose converts or removes nearly all of the main solid in the one layer within reach, so with a deeper reach it might go on. Near or below the simulated amounts of Ni*, DFT's layers rebuild the face or react, so their saturation is unsure, and a real face may go on reacting. Whether rev-vdW-DF2 has a window rests on which adsorbates are assumed to crowd each other.", "rev-vdW-DF2": {"outcomes": {"50 °C": "self-limited growth, with solid SiC favoured", "75 °C": "self-limited growth, off the film's composition, with solid SiC favoured; a dose converts or removes nearly all of the main solid within reach, so the amounts may depend on that assumed depth", "100 °C": "self-limited growth, off the film's composition, with solid SiC favoured", "125 to 150 °C": "no growth of NiSi, with solid C favoured", "175 to 425 °C": "no growth of NiSi, with solid SiC favoured", "450 to 500 °C": "self-limited growth, off the film's composition, with solid C favoured", "525 to 600 °C": "unlimited growth, off the film's composition, with solid C favoured", "625 to 650 °C": "unlimited growth, off the film's composition, with solid C favoured; a dose converts or removes nearly all of the main solid within reach, so the amounts may depend on that assumed depth"}, "°C": [100, 150, 200, 250, 300, 350, 400], "Ni in a cycle": [0.58, 0.0094, 0.03, 0.035, 0.12, 0, 0], "Si in a cycle": [1.2, 0.019, 0.059, 0.069, 0.24, 0, 0], "Ni from the precursor alone, with no sink for its carbon": [0.0054, 0.0098, 0.016, 0.0076, 0.018, 0, 0], "Ni from the precursor alone, if its residues can form solids, and its carbon graphite, with no barrier": [0.0054, 0.047, 3.5, 6.6, 7.5, 0, 0], "atoms a nm² in a cycle with longer doses of Ni(CH2CHCH2)Cp": {"100 °C, where a longer dose's amounts are still changing": {"times as long": [1, 10, 100], "Ni": [0.58, 2.5, 1.0], "Si": [1.2, 5.0, 2.0]}}, "still_changing_in_the_last_cycle": "100 and 175 to 300 °C", "earlier_cycles_that_did_grow_where_the_last_doesn't,_if_ten_or_more": {"125 °C": 31, "200 °C": 32, "225 °C": 17, "250 °C": 19, "275 °C": 51, "300 °C": 73, "325 °C": 10}, "where_the_layer_swings_from_cycle_to_cycle_so_that_the_last_ones'_mean_is_given": "450 °C", "C left in broken ligands by its first dose": [20, 23, 22, 13, 22, 18, 16]}, "r²SCAN+rVV10": {"outcomes": {"50 °C": "self-limited growth, off the film's composition", "75 °C": "self-limited growth", "100 °C": "self-limited growth, off the film's composition, with solid SiC favoured", "125 °C": "no growth of NiSi, with solid SiC favoured", "150 °C": "no growth of NiSi, with solid C favoured", "175 to 275 °C": "no growth of NiSi, with solid SiC favoured", "300 to 350 °C": "self-limited growth, off the film's composition, with solid SiC favoured", "375 to 475 °C": "no growth of NiSi, with solid SiC favoured", "500 °C": "self-limited growth, off the film's composition, with solid SiC favoured", "525 to 575 °C": "self-limited growth, off the film's composition, with solid C favoured", "600 °C": "unlimited growth, off the film's composition, with solid C favoured", "625 to 650 °C": "unlimited growth, off the film's composition, with solid C favoured; the precursor by itself deposits more if its residues can form Ni3C (which is unstable to its elements at 300 °C, and so stands for an impure film)"}, "°C": [100, 150, 200, 250, 300, 350, 400], "Ni in a cycle": [3.3, 0, 0.028, 0.054, 0.17, 0.63, 0], "Si in a cycle": [5.0, 0, 0.055, 0.11, 0.33, 1.3, 0], "Ni from the precursor alone, with no sink for its carbon": [0, 0.02, 0.017, 0.025, 0.025, 0.021, 0], "the same if its residues can form solids": [0, 0.021, 0.025, 0.028, 0.11, 0.0062, 0], "Ni from the precursor alone, if its residues can form solids, and its carbon graphite, with no barrier": [0, 0.013, 0.27, 3.5, 7.1, 0, 390], "atoms a nm² in a cycle with longer doses of Ni(CH2CHCH2)Cp": {"300 °C, where a longer dose's amounts are still changing": {"times as long": [1, 10, 100], "Ni": [0.17, 0.73, 0.68], "Si": [0.33, 1.5, 1.4]}, "325 °C, where a longer dose's amounts are still changing": {"times as long": [1, 10, 100], "Ni": [0.47, 0.15, 0.013], "Si": [0.94, 0.3, 0.025]}, "350 °C, where a longer dose's amounts are still changing": {"times as long": [1, 10, 100], "Ni": [0.63, 0, 0], "Si": [1.3, 0.0061, 0]}}, "still_changing_in_the_last_cycle": "125, 225 to 275 and 325 to 375 °C", "earlier_cycles_that_did_grow_where_the_last_doesn't,_if_ten_or_more": {"125 °C": 29, "225 °C": 80, "250 °C": 56, "275 °C": 39, "375 °C": 80, "400 °C": 30}, "C left in broken ligands by its first dose": [16, 22, 21, 22, 14, 26, 23]}, "optB88-vdW": {"outcomes": {"50 °C": "self-limited growth", "75 °C": "self-limited growth, with solid SiC favoured", "100 to 125 °C": "self-limited growth, off the film's composition, with solid SiC favoured", "150 to 175 °C": "no growth of NiSi, with solid C favoured", "200 to 275 °C": "no growth of NiSi, with solid SiC favoured", "300 °C": "self-limited growth, off the film's composition, with solid SiC favoured", "325 to 425 °C": "no growth of NiSi, with solid SiC favoured", "450 °C": "self-limited growth, off the film's composition, with solid C favoured", "475 °C": "self-limited growth, off the film's composition, with solid C favoured; a dose converts or removes nearly all of the main solid within reach, so the amounts may depend on that assumed depth", "500 to 525 °C": "unlimited growth, off the film's composition, with solid C favoured; a dose converts or removes nearly all of the main solid within reach, so the amounts may depend on that assumed depth", "550 to 650 °C": "unlimited growth, off the film's composition, with solid C favoured; a dose converts or removes nearly all of the main solid within reach, so the amounts may depend on that assumed depth; the precursor by itself deposits more if its residues can form Ni3C (which is unstable to its elements at 300 °C, and so stands for an impure film)"}, "°C": [100, 150, 200, 250, 300, 350, 400], "Ni in a cycle": [4.5, 0.07, 0.13, 0.056, 0.35, 0, 0], "Si in a cycle": [7.0, 0.14, 0.25, 0.11, 0.7, 0, 0], "Ni from the precursor alone, with no sink for its carbon": [0.012, 0, 0.021, 0.016, 0.044, 0.026, 0], "the same if its residues can form solids": [0.012, 0.02, 0.083, 0.033, 0.046, 0, 0], "Ni from the precursor alone, if its residues can form solids, and its carbon graphite, with no barrier": [0.012, 0.025, 0.21, 2.3, 15, 0, 470], "atoms a nm² in a cycle with longer doses of Ni(CH2CHCH2)Cp": {"300 °C, where a longer dose's amounts are still changing": {"times as long": [1, 10, 100], "Ni": [0.35, 0.97, 3.5], "Si": [0.7, 1.9, 7.0]}}, "still_changing_in_the_last_cycle": "100 to 150 and 225 to 325 °C", "earlier_cycles_that_did_grow_where_the_last_doesn't,_if_ten_or_more": {"150 °C": 87, "200 °C": 11, "225 °C": 88, "250 °C": 57, "275 °C": 67, "325 °C": 34}, "where_the_layer_swings_from_cycle_to_cycle_so_that_the_last_ones'_mean_is_given": "50 °C", "C left in broken ligands by its first dose": [20, 23, 22, 7.2, 15, 16, 16]}, "RPBE": {"outcomes": {"50 to 75 °C": "self-limited growth, off the film's composition, with solid C favoured", "100 to 150 °C": "no growth of NiSi, with solid C favoured", "175 °C": "self-limited growth, with solid C favoured", "200 to 225 °C": "self-limited growth, with solid SiC favoured", "250 to 325 °C": "self-limited growth, off the film's composition, with solid SiC favoured", "350 to 375 °C": "unlimited growth, off the film's composition, with solid C favoured; the precursor by itself deposits more if its residues can form Ni3C (which is unstable to its elements at 300 °C, and so stands for an impure film)", "400 °C": "unlimited growth, off the film's composition, with solid C favoured", "425 °C": "growth, off the film's composition; a dose converts or removes nearly all of the main solid within reach, so the amounts may depend on that assumed depth; the deposit rises steeply with a longer dose of Ni(CH2CHCH2)Cp, to several layers; the precursor by itself deposits more if its residues can form Ni3C (which is unstable to its elements at 300 °C, and so stands for an impure film)", "450 °C": "growth, off the film's composition; a dose converts or removes nearly all of the main solid within reach, so the amounts may depend on that assumed depth; the deposit rises steeply with a longer dose of Ni(CH2CHCH2)Cp, to several layers", "475 °C": "self-limited growth, off the film's composition; a dose converts or removes nearly all of the main solid within reach, so the amounts may depend on that assumed depth", "500 to 525 °C": "unlimited growth, off the film's composition, with solid C favoured; a dose converts or removes nearly all of the main solid within reach, so the amounts may depend on that assumed depth", "550 to 625 °C": "unlimited growth, off the film's composition, with solid C favoured; a dose converts or removes nearly all of the main solid within reach, so the amounts may depend on that assumed depth; the precursor by itself deposits more if its residues can form Ni3C (which is unstable to its elements at 300 °C, and so stands for an impure film)", "650 °C": "unlimited growth, off the film's composition; a dose converts or removes nearly all of the main solid within reach, so the amounts may depend on that assumed depth; the precursor by itself deposits more if its residues can form Ni3C (which is unstable to its elements at 300 °C, and so stands for an impure film)"}, "°C": [100, 150, 200, 250, 300, 350, 400], "Ni in a cycle": [0, 0, 2.3, 2.9, 2.9, 4.5, 8.0], "Si in a cycle": [0, 0.0052, 2.5, 5.7, 5.8, 9.1, 16], "Ni from the precursor alone, with no sink for its carbon": [0, 0.015, 0.013, 0.082, 0.29, 1.2, 2.9], "the same if its residues can form solids": [0, 0.015, -0.031, 0.12, 0.41, 1.7, 3.4], "Ni from the precursor alone, if its residues can form solids, and its carbon graphite, with no barrier": [0, 0.016, 0, 1.9, 11, 52, 160], "atoms a nm² in a cycle with longer doses of Ni(CH2CHCH2)Cp": {"275 °C, where a longer dose's amounts are still changing": {"times as long": [1, 10, 100], "Ni": [2.7, 2.2, 1.9], "Si": [5.3, 4.3, 3.7]}, "300 °C": {"times as long": [1, 10, 100], "Ni": [2.9, 2.8, 0], "Si": [5.8, 5.6, 0]}}, "still_changing_in_the_last_cycle": "50 to 75 and 150 °C", "earlier_cycles_that_did_grow_where_the_last_doesn't,_if_ten_or_more": {"100 °C": 15, "125 °C": 10}, "C left in broken ligands by its first dose": [16, 9.8, 5.8, 5.9, 5.3, 4.7, 2.5]}, "rev-vdW-DF2, if every adsorbate crowds every other": {"50 °C": "self-limited growth", "75 to 100 °C": "self-limited growth, off the film's composition", "125 to 175 °C": "no growth of NiSi, with solid SiC favoured", "200 to 250 °C": "no growth of NiSi, with solid C favoured", "275 to 300 °C": "self-limited growth, off the film's composition, with solid C favoured", "325 to 375 °C": "no growth of NiSi, with solid SiC favoured", "400 to 525 °C": "no growth of NiSi, with solid C favoured; the precursor by itself deposits more if its residues can form Ni3C (which is unstable to its elements at 300 °C, and so stands for an impure film)", "550 to 650 °C": "no growth of NiSi; the precursor by itself deposits more if its residues can form Ni3C (which is unstable to its elements at 300 °C, and so stands for an impure film)"}, "rev-vdW-DF2, if a metal atom can join or leave the film with one halogen, as at a kink": {"50 °C": "self-limited growth, with solid SiC favoured", "75 °C": "self-limited growth, off the film's composition, with solid SiC favoured; a dose converts or removes nearly all of the main solid within reach, so the amounts may depend on that assumed depth", "100 °C": "self-limited growth, off the film's composition, with solid SiC favoured", "125 to 150 °C": "no growth of NiSi, with solid C favoured", "175 to 425 °C": "no growth of NiSi, with solid SiC favoured", "450 to 500 °C": "self-limited growth, off the film's composition, with solid C favoured", "525 to 600 °C": "unlimited growth, off the film's composition, with solid C favoured", "625 to 650 °C": "unlimited growth, off the film's composition, with solid C favoured; a dose converts or removes nearly all of the main solid within reach, so the amounts may depend on that assumed depth"}}, "one_simulated_cycle": {"about": "Cycle 100 of rev-vdW-DF2's simulation at 75 °C, on each nm². Only the largest amounts are given.", "doses": [{"dose": "Ni(CH2CHCH2)Cp", "gases_given_off_less_taken_up": {"CpH(g)": 6.3, "Ni(CH2CHCH2)Cp(g)": -6.3, "CH3CHCH2(g)": 2.9, "SiCl2(g)": 0.7, "SiCl3CH2CHCH2(g)": 0.2, "H2(g)": 0.026, "C2H4(g)": 0.02}, "left_after_its_purge": {"H*": 3.1, "CH2*": 2.5, "SiCl2CH2CHCH2*": 2.0, "CHCHCH*": 1.4, "CH2CHCH*": 0.86, "SiCl*": 0.69}, "change_in_solids": {"NiSi(s)": 8.9, "NiSi2(s)": -3.0, "Ni3Si2(s)": 0.051, "Ni2Si(s)": 0.034}}, {"dose": "SiH3Cl", "gases_given_off_less_taken_up": {"H2(g)": 20, "SiH3Cl(g)": -18, "SiCl2(g)": 6.1, "CH3CHCH2(g)": 2.7, "SiH2Cl2(g)": 1.1, "SiCl3CH2CHCH2(g)": 0.56}, "left_after_its_purge": {"SiCl*": 7.0, "H*": 6.8, "CH2*": 2.6, "CH3CHCH2*": 1.9}, "change_in_solids": {"NiSi2(s)": 6.1, "NiSi(s)": -5.7, "Ni3Si2(s)": -0.051, "Ni2Si(s)": -0.034}}], "atoms_still_piling_up_in_each_cycle": {"H": 0.0059}}, "simulated_window_up_to_400_°C": {"rev-vdW-DF2": "none", "r²SCAN+rVV10": "75 °C", "optB88-vdW": "50 °C", "RPBE": "none", "agreement": "The functionals disagree on whether there is one.", "rev-vdW-DF2, if every adsorbate crowds every other": "50 °C", "rev-vdW-DF2, if a metal atom can join or leave the film with one halogen, as at a kink": "none", "what the precursor's own deposition leaves of each window if its carbon can also become graphite with no barrier": {"r²SCAN+rVV10": "75 °C", "optB88-vdW": "50 °C"}, "self-limited growth, without the window's other conditions": {"rev-vdW-DF2": "50 to 100 °C", "r²SCAN+rVV10": "50 to 100 and 300 to 350 °C", "optB88-vdW": "50 to 125 and 300 °C", "RPBE": "50 to 75 and 175 to 325 °C"}}}